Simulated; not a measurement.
{"formula": "N3H", "space_group": "Cc", "property": "orbital make-up of the electronic states", "method": {"name": "r²SCAN+rVV10, with Löwdin's projections of the states", "program": "our DFT code", "known_error": "In our tests on 61 crystals, our DFT code and VASP agreed within 0.05 eV on a centre and 1 point on a share nine times in ten, but another choice of orbitals often changes a share by 10 to 60% of itself, and typically moves a centre by 0.1 eV, or by 0.3 for an early metal's d and 0.7 for a metal's p."}, "notes": ["Our DFT code projects the states on free atoms' orbitals, made orthogonal by Löwdin's method, and our own script averages over energy, so counts and shares are approximate.", "A shell's centre is the mean energy of the middle 80% of its filled states, over all its element's atoms, and its marks are the means around their 10% and 90% points. Its count includes its share of the bonds, so a formally empty shell has one too.", "Energies are from the valence-band top, and states are counted down to −12 eV. A shell may have gaps between its marks, so its centre is a mean and needn't be a level. Weight in a distant band can pull a mark far out, and the centre too.", "The shares of the highest filled and the lowest empty state are means over any states that are degenerate with them. Those within 0.3 eV can differ, since a flatter band nearby can outweigh that state.", "The rest of the states lies in shells that aren't named, such as most elements' outer s, or in no orbital, as between the atoms.", "The remaining notes are on the crystal's structure and ground state.", "In a crystal of molecules, the gap in r²SCAN+rVV10 was typically 35 to 45% narrower than by G₀W₀ in our tests."], "caution": "Some of these results are doubtful; see the notes after them.", "values": {"filled_shells": {"N 2p": {"electrons_per_atom": 3.2, "centre_eV": -4.5, "lower_mark_eV": -8.5, "upper_mark_eV": -0.3}, "H 1s": {"electrons_per_atom": 0.6, "centre_eV": -8.96, "lower_mark_eV": -10.0, "upper_mark_eV": -3.3}}, "shares_within_0.3_eV_of_the_valence_band_top_percent": {"N 2p": 99, "the rest": 1}, "shares_within_0.3_eV_of_the_conduction_band_bottom_percent": {"N 2p": 86, "H 1s": 8, "the rest": 6}, "shares_of_the_highest_filled_state_percent": {"N 2p": 99, "the rest": 1}, "shares_of_the_lowest_empty_state_percent": {"N 2p": 86, "H 1s": 8, "the rest": 6}}, "structure": {"cell": {"a": 11.387, "b": 11.367, "c": 6.536, "beta": 120.19}, "sites": [["N", "4a", 0, 0.0134, 0], ["N", "4a", 0.0303, 0.0883, 0.4854], ["N", "4a", 0.0704, 0.1774, 0.4729], ["N", "4a", 0.071, 0.4669, 0.5034], ["N", "4a", 0.0842, 0.252, 0.9726], ["N", "4a", 0.1594, 0.425, 0.4977], ["N", "4a", 0.1907, 0.2859, 0.9901], ["N", "4a", 0.2593, 0.3918, 0.4904], ["N", "4a", 0.2779, 0.0369, 0.9845], ["N", "4a", 0.2843, 0.3287, 1.0048], ["N", "4a", 0.3198, 0.0537, 0.4876], ["N", "4a", 0.3537, 0.156, 0.492], ["H", "4a", 0.0785, 0.1613, 0.9812], ["H", "4a", 0.2689, 0.3009, 0.4965], ["H", "4a", 0.4421, 0.165, 0.4843], ["H", "4a", 0.4072, 0.4799, 0.4922]], "relaxed_in": "r²SCAN+rVV10", "starting_structure": "a measured one from the Crystallography Open Database"}, "ground_state": {"method": "r²SCAN+rVV10", "program": "our DFT code", "energy_above_hull_meV_per_atom": 549, "magnetic_order": "none"}, "notes_on_the_results": {"notes": ["What a shell has below the lowest energy that is counted, as in the 2s bands of N, O and F, is left out, so its count can be short. That limit may run through a band here, so the marks and centres of H 1s may depend on it.", "The remaining notes are on the crystal's structure and ground state.", "Its volume ends 8% smaller than in the measured structure from which it began. The calculation leaves out thermal and zero-point expansion."]}, "run_times": {"this_property": ["Our DFT code, r²SCAN+rVV10 single point with density of states (32 atoms, 80 k-points, 640-point k-mesh for the density of states): 80 s on 16 vCPUs (AMD EPYC)."]}}